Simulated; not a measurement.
{"formula": "CdI2", "space_group": "P3m1", "property": "effective masses", "method": {"name": "r²SCAN+rVV10 without spin–orbit coupling or phonons, as the bare bands' conductivity masses, averaged over each edge's carriers at 300 K", "program": "The DFT code and BoltzTraP2 26.3.1", "known_error": "In our tests against HSE06 with spin–orbit coupling, r²SCAN's mean masses were 8% off for the electrons of 12 semiconductors and 13% off for the holes of nine, which were mostly too light."}, "notes": ["A carrier's mass is the harmonic mean over directions.", "The distance to the next band is the least at one k-point, among the states within 0.1 eV of the edge.", "Spin–orbit coupling on its heavy atoms can change the masses markedly.", "Coordinates of k are in the reciprocal axes of the conventional cell.", "The remaining notes are on the crystal's structure and ground state.", "The gap of a halide in r²SCAN+rVV10 is typically 25 to 35% too narrow, by our tests.", "With spin–orbit coupling a gap in r²SCAN+rVV10 is usually too narrow, so it needn't be nearer the real one than the gap without."], "structure": {"cell": {"a": 4.247, "c": 20.684}, "sites": [["Cd", "1a", 0, 0, 0], ["Cd", "1a", 0, 0, 0.3334], ["Cd", "1b", "1/3", "2/3", 0.6666], ["I", "1a", 0, 0, 0.5835], ["I", "1b", "1/3", "2/3", 0.2503], ["I", "1b", "1/3", "2/3", 0.9169], ["I", "1c", "2/3", "1/3", 0.0832], ["I", "1c", "2/3", "1/3", 0.4165], ["I", "1c", "2/3", "1/3", 0.7498]], "relaxed_in": "r²SCAN+rVV10", "starting_structure": "a calculated one from the Materials Project"}, "values": {"electron_mass_mₑ": 0.56, "electron_masses_by_direction_mₑ": {"in the ab plane": 0.46, "along c": 1.0}, "electron_density_of_states_mass_mₑ": 1.3, "effective_density_of_conduction_states_at_300_K_per_cm3": 3.7e+19, "conduction_bottom_at": "L", "distance_to_the_next_conduction_band_eV": 0.06, "hole_mass_mₑ": 1.4, "hole_masses_by_direction_mₑ": {"in the ab plane": 1.1, "along c": 3.2}, "hole_density_of_states_mass_mₑ": 5.2, "effective_density_of_valence_states_at_300_K_per_cm3": 3e+20, "valence_top_at": "near k = (0, 0.13, 0.17)", "distance_to_the_next_valence_band_eV": 0.0}, "ground_state": {"method": "r²SCAN+rVV10", "program": "dft", "energy_above_hull_meV_per_atom": 0, "magnetic_order": "none"}, "run_times": {"this_property": ["r²SCAN+rVV10 single point with band energies, 2 runs (9 atoms, 36 k-points): 14 s (bands at 1 k-point) and 25 s (bands at 28 k-points) on 4 vCPUs (AMD EPYC).", "r²SCAN+rVV10 single point with band energies, 5 runs (9 atoms, 36 k-points): from 18 s (bands at 116 k-points) to 31 s (bands at 248 k-points) on 16 vCPUs (AMD EPYC), summing to 2.2 min.", "BoltzTraP2, band interpolation and Boltzmann transport (9 atoms, 16 bands, 517 irreducible k-points): 21 s on 4 vCPUs (AMD EPYC).", "Together these used 39 vCPU-minutes."]}}